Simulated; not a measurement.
{"formula": "Pd9BiSb2", "space_group": "P4/mmm", "property": "plasma frequency and Fermi velocity", "method": {"name": "r²SCAN", "program": "The DFT code and BoltzTraP2 26.3.1", "known_error": "In our tests on 28 metals, its plasma frequencies missed the measured ones by 13% in the median and were mostly too high, most of all in the magnets Fe and FeSn, at 1.7 and 2.6 times the measured."}, "notes": ["BoltzTraP2 interpolated the bands from 1683 irreducible k-points. The sums over the Fermi surface are at 300 K, without spin–orbit coupling. The plasma frequency is Drude's, unscreened. All electrons are taken to have one mean free path λ, which isn't calculated. Correlations that make electrons heavier are left out."], "structure": {"cell": {"a": 4.054, "c": 12.134}, "sites": [["Pd", "1a", 0, 0, 0], ["Pd", "2e", 0, 0.5, 0.5], ["Pd", "2g", 0, 0, 0.3369], ["Pd", "4i", 0, 0.5, 0.1742], ["Bi", "1c", 0.5, 0.5, 0], ["Sb", "2h", 0.5, 0.5, 0.3356]], "relaxed_in": "r²SCAN", "starting_structure": "a calculated one from the Alexandria database"}, "values": {"plasma_frequency_eV": 4.22, "rms_fermi_velocity_1e5_m_per_s": 3.45, "resistivity_times_mean_free_path_1e-16_ohm_m2": 11.2, "lowest_plasma_frequency_eV": 4.02, "highest_plasma_frequency_eV": 4.31, "resistivity_times_mean_free_path_along_best_axis_1e-16_ohm_m2": 10.8, "resistivity_times_mean_free_path_along_worst_axis_1e-16_ohm_m2": 12.1}, "ground_state": {"method": "r²SCAN", "program": "dft", "energy_above_hull_meV_per_atom": 61, "magnetic_order": "none"}, "notes_on_the_results": {"notes": ["The plasma frequency is 4.31 eV in the ab plane and 4.02 along c, with a root mean square of 4.22. On their own k-mesh, these sums have 0.95 states per eV and atom at the Fermi level.", "The resistivity times λ is 10.8 × 10⁻¹⁶ Ω m² in the ab plane and 12.1 along c, with a harmonic mean of 11.2."]}, "run_times": {"this_property": ["r²SCAN single point with band energies (12 atoms, 256 k-points, bands at 50 k-points): 30 s on 4 vCPUs (AMD EPYC).", "r²SCAN single point with band energies, 9 runs (12 atoms, 256 k-points): from 12 s (bands at 270 k-points) to 60 s (bands at 841 k-points) on 16 vCPUs, summing to 4.6 min.", "BoltzTraP2, band interpolation and Boltzmann transport, 5 runs (12 atoms, 8 bands): from 6 s (112 irreducible k-points) to 24 s (1,683 irreducible k-points) on 4 vCPUs (Intel Xeon), summing to 57 s.", "Together these used 79 vCPU-minutes."]}}